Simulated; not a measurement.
{"material": "Pt₃Si on GaN(0001)", "family": "contacts to nitride semiconductors", "design": {"semiconductor": "GaN", "face": "(0001)", "contact": "Pt3Si"}, "name": "Pt₃Si on GaN(0001)", "semiconductor": "GaN", "semiconductor_face": "(0001)", "contact": "Pt3Si", "contact_structure": "cementite type", "contact_space_group": "Pnma", "spin": "none, so any magnetic order is left out", "terminating_element": null, "segregated_element": null, "method": "Periodic cells of alternating semiconductor and contact, each with two interfaces and its own orientation of the contact, which takes the strain. The learned potential PET-MAD chose each cell's endings and arrangement. Our DFT code then relaxed all but the semiconductor's middle in r²SCAN (PAW, 480 eV). A barrier joins r²SCAN's Fermi level to the bulk's HSE06 band edges through the electrostatic potential in that middle, with spin–orbit coupling in the valence edge. It is the named face's, and the interface energy is the mean of that face's and the opposite one's. The interface energy is against the bulk semiconductor and the strained contact, whose strain energy is the learned potential's, at the chemical potentials given, which are in the middle of any range that is left free, and against the pure element for any added atoms. That with no reservoir has each cell at the potentials that favour it least, of those that the two crystals allow. A relaxation has settled once its forces are under 0.12 eV/Å and the next step promises under 0.03 eV, or once they are under 0.35 eV/Å and two steps have gained under 0.03 eV.", "check_against_measurements": {"summary": "This method failed its comparison with measurements on such contacts. Against published electron barriers of 13 contacts on GaN and AlN, it was 1.16 eV off (root mean square), though studies of n-type and p-type layers differ by more than that among themselves. Within one study, the difference between two contacts was 1.00 eV off, which is worse than the 0.42 eV of predicting none. AlGaN₂, BN, most compounds and interface energies are unchecked. That comparison came before the search was made to favour stoichiometric faces, and a rerun of most of its cases was still worse than predicting none. The calculated gaps of GaN and AlN are 3.15 and 5.61 eV, against a measured 3.43 (Liu et al., MRS Proceedings) and 6.02 (Physical Review B 82, 075208, 2010). So these values are this method's, and aren't known to be a real contact's.", "properties": {}}, "notes": ["on this polar face the barrier is rough, as the potential's slope in the semiconductor's middle is followed in a straight line to the face", "every interface is clean and at 0 K; the search lets the outer 3 to 4 Å of each crystal mix, which for a reactive metal can take up most or all of the contact, as that may be only 11 Å thick", "the search is short and can miss the lowest arrangement, and the barriers have no image lowering or band bending", "the k-mesh is shifted to leave out the zone's centre, so states at a band's very edge aren't sampled; a negative barrier means that the Fermi level lies in the band, and its size is rough", "VASP supplied the band edges' small steps from the k-mesh to the true extrema, and the spin–orbit shift", "in choosing the cells, any more or less N than a stoichiometric face has was priced at whichever end of the semiconductor's range of chemical potentials favours it least", "the search could add or remove outer atoms, so the element that meets the contact needn't be the one that usually ends this face"], "electron_barrier_eV": 1.57, "hole_barrier_eV": 1.58, "hse06_band_gap_eV": 3.15, "interface_energy_J_per_m2": 1.17, "interface_energy_with_no_reservoir_J_per_m2": 1.34, "values_are": "means over the cells", "cells_without_a_result": 0, "barrier_standard_error_eV": 0.19, "barrier_standard_error_is": "from the 0.27 eV by which such a contact's cells usually scatter", "chemical_potentials_against_the_elements_eV": {"Ga": -0.65, "N": -0.65, "Pt": -0.36, "Si": -1.07}, "cells": [{"contact_face": "(011)", "contact_strains_percent": [1.9, -2.4], "area_angstrom2": 52.8, "formula": "Ga54N54Pt34Si13", "electron_barrier_eV": 1.51, "hole_barrier_eV": 1.64, "interface_energy_J_per_m2": 1.1, "rough_electron_barrier_at_the_opposite_face_eV": 0.83, "k_mesh": [6, 4, 1], "largest_force_eV_per_angstrom": 0.058, "relaxation_settled": true, "thickest_mixed_layer_angstrom": 0.0, "contact_atoms": 47, "contact_atoms_over_3.6_angstrom_from_the_semiconductors": 30, "structure_from_the_learned_potential": {"lattice_angstrom": [[0.0, 5.523, 0.0], [-9.565, 0.0, 0.0], [-1.98, 1.721, 37.294]], "species": ["Pt", "Pt", "Si", "Si", "Pt", "Pt", "Pt", "Pt", "Pt", "Pt", "Pt", "Pt", "Si", "Si", "Si", "N", "N", "N", "N", "N", "N", "Ga", "Ga", "Ga", "Ga", "Ga", "Ga", "N", "N", "N", "N", "N", "N", "Ga", "Ga", "Ga", "Ga", "Ga", "Ga", "N", "N", "N", "N", "N", "N", "Ga", "Ga", "Ga", "Ga", "Ga", "Ga", "N", "N", "N", "N", "N", "N", "Ga", "Ga", "Ga", "Ga", "Ga", "Ga", "N", "N", "N", "N", "N", "N", "Ga", "Ga", "Ga", "Ga", "Ga", "Ga", "N", "N", "N", "N", "N", "N", "Ga", "Ga", "Ga", "Ga", "Ga", "Ga", "N", "N", "N", "N", "N", "N", "Ga", "Ga", "Ga", "Ga", "Ga", "Ga", "N", "N", "N", "N", "N", "N", "Ga", "Ga", "Ga", "Ga", "Ga", "Ga", "N", "N", "N", "N", "N", "N", "Ga", "Ga", "Ga", "Ga", "Ga", "Ga", "Pt", "Pt", "Pt", "Pt", "Pt", "Pt", "Si", "Si", "Si", "Si", "Pt", "Pt", "Pt", "Pt", "Pt", "Pt", "Pt", "Pt", "Si", "Si", "Pt", "Pt", "Pt", "Pt", "Pt", "Pt", "Pt", "Pt", "Si", "Si", "Pt", "Pt"], "cartesian_positions_angstrom": [[-0.73, 4.846, -15.376], [-4.485, 4.113, -15.511], [-7.987, 3.477, -15.332], [-2.917, 0.198, -14.987], [-0.292, 2.147, -14.882], [-7.813, 0.346, -14.933], [-2.847, 2.327, -13.962], [-5.383, 1.192, -13.947], [-6.325, 3.942, -13.655], [-3.111, 4.882, -12.791], [-9.42, 5.258, -12.685], [-8.376, 2.388, -12.677], [-4.589, 2.927, -12.501], [-1.189, 3.194, -12.482], [-7.004, 0.309, -12.443], [-4.744, 2.77, -10.754], [-6.465, 0.055, -10.751], [-1.524, 2.787, -10.751], [-3.19, 5.507, -10.692], [-7.941, 2.755, -10.616], [-0.026, 5.492, -10.582], [-3.119, 1.821, -10.132], [-4.804, 4.663, -10.11], [-9.531, 1.814, -10.04], [-6.364, 1.879, -10.032], [-8.016, 4.571, -10.006], [-1.62, 4.62, -10.002], [-3.172, 1.848, -8.164], [-4.803, 4.609, -8.153], [-6.352, 1.842, -8.1], [0.0, 1.836, -8.082], [-7.963, 4.599, -8.067], [-1.605, 4.593, -8.065], [-3.203, 0.01, -7.478], [-4.759, 2.772, -7.48], [-7.965, 2.754, -7.446], [-0.003, 5.519, -7.44], [-6.374, 0.001, -7.449], [-1.592, 2.753, -7.448], [-6.372, 0.002, -5.508], [-7.966, 2.757, -5.503], [-3.196, 0.006, -5.526], [-4.774, 2.766, -5.53], [-0.0, -0.003, -5.498], [-1.596, 2.757, -5.506], [-7.968, 4.601, -4.864], [0.002, 1.839, -4.862], [-4.78, 4.603, -4.866], [-6.368, 1.844, -4.867], [-1.6, 4.603, -4.869], [-3.188, 1.841, -4.865], [-7.971, 4.602, -2.917], [0.0, 1.841, -2.917], [-4.783, 4.602, -2.917], [-6.377, 1.841, -2.917], [-1.594, 4.602, -2.917], [-3.188, 1.841, -2.917], [-6.377, 0.0, -2.277], [-7.971, 2.761, -2.277], [-3.188, 0.0, -2.277], [-4.783, 2.761, -2.277], [0.0, 0.0, -2.277], [-1.594, 2.761, -2.277], [-6.377, 0.0, -0.32], [-7.971, 2.761, -0.32], [-3.188, 0.0, -0.32], [-4.783, 2.761, -0.32], [0.0, 0.0, -0.32], [-1.594, 2.761, -0.32], [-7.971, 4.602, 0.32], [0.0, 1.841, 0.32], [-4.783, 4.602, 0.32], [-6.377, 1.841, 0.32], [-1.594, 4.602, 0.32], [-3.188, 1.841, 0.32], [-7.971, 4.602, 2.277], [0.0, 1.841, 2.277], [-4.783, 4.602, 2.277], [-6.377, 1.841, 2.277], [-1.594, 4.602, 2.277], [-3.188, 1.841, 2.277], [-6.377, 0.0, 2.917], [-7.971, 2.761, 2.917], [-3.188, 0.0, 2.917], [-4.783, 2.761, 2.917], [0.0, 0.0, 2.917], [-1.594, 2.761, 2.917], [-6.376, -0.001, 4.868], [-7.972, 2.758, 4.873], [-3.19, 0.002, 4.875], [-4.783, 2.762, 4.874], [-0.002, -0.002, 4.872], [-1.597, 2.759, 4.868], [-7.969, 4.603, 5.501], [-0.005, 1.841, 5.506], [-4.784, 4.604, 5.511], [-6.375, 1.837, 5.508], [-1.597, 4.596, 5.506], [-3.188, 1.844, 5.512], [-7.968, 4.601, 7.452], [-6.373, 1.833, 7.465], [-1.6, 4.589, 7.459], [-0.011, 1.839, 7.462], [-3.19, 1.85, 7.471], [-4.785, 4.609, 7.468], [-0.005, 5.512, 8.073], [-7.972, 2.757, 8.072], [-3.183, 0.008, 8.088], [-4.788, 2.771, 8.099], [-6.383, 5.517, 8.114], [-1.598, 2.758, 8.129], [-0.006, 5.5, 10.014], [-7.972, 2.751, 10.013], [-3.162, 0.022, 10.038], [-4.802, 2.796, 10.057], [-6.394, 5.51, 10.087], [-1.595, 2.752, 10.113], [-9.541, 1.813, 10.686], [-4.75, 4.634, 10.73], [-8.006, 4.576, 10.704], [-6.383, 1.846, 10.71], [-1.581, 4.61, 10.741], [-3.236, 1.86, 10.759], [-4.251, 0.317, 12.932], [-9.033, 1.189, 13.036], [-8.41, 3.936, 13.144], [-3.585, 3.046, 13.107], [-6.442, 2.066, 13.214], [-1.661, 4.932, 13.255], [-6.502, 5.234, 13.485], [-1.66, 1.803, 13.554], [-4.928, 2.307, 15.118], [-0.223, 4.602, 15.195], [-5.017, 4.64, 15.282], [-0.238, 2.282, 15.489], [-2.933, 1.109, 15.52], [-7.775, 0.274, 15.52], [-7.189, 3.068, 15.897], [-2.459, 3.852, 15.979], [-0.708, 0.173, 17.304], [-5.402, 1.134, 17.161], [-3.14, 5.281, 17.775], [-7.898, 1.66, 17.677], [-5.049, 3.825, 17.879], [-0.204, 3.034, 18.137], [-7.67, 4.844, 18.111], [-2.835, 2.099, 18.176], [-1.767, 4.684, 19.777], [-6.594, 2.028, 19.641], [-4.345, 0.359, 19.846], [-9.149, 0.953, 19.906], [-6.23, 4.368, 19.967], [-1.543, 2.317, 20.192], [-8.509, 3.852, 20.642], [-4.134, 3.161, 20.466]]}, "structure_relaxed_in_r2scan": {"lattice_angstrom": [[0.0, 5.523, 0.0], [-9.565, 0.0, 0.0], [-1.891, 1.624, 37.288]], "species": ["Pt", "Pt", "Si", "Si", "Pt", "Pt", "Pt", "Pt", "Pt", "Pt", "Pt", "Pt", "Si", "Si", "Si", "N", "N", "N", "N", "N", "N", "Ga", "Ga", "Ga", "Ga", "Ga", "Ga", "N", "N", "N", "N", "N", "N", "Ga", "Ga", "Ga", "Ga", "Ga", "Ga", "N", "N", "N", "N", "N", "N", "Ga", "Ga", "Ga", "Ga", "Ga", "Ga", "N", "N", "N", "N", "N", "N", "Ga", "Ga", "Ga", "Ga", "Ga", "Ga", "N", "N", "N", "N", "N", "N", "Ga", "Ga", "Ga", "Ga", "Ga", "Ga", "N", "N", "N", "N", "N", "N", "Ga", "Ga", "Ga", "Ga", "Ga", "Ga", "N", "N", "N", "N", "N", "N", "Ga", "Ga", "Ga", "Ga", "Ga", "Ga", "N", "N", "N", "N", "N", "N", "Ga", "Ga", "Ga", "Ga", "Ga", "Ga", "N", "N", "N", "N", "N", "N", "Ga", "Ga", "Ga", "Ga", "Ga", "Ga", "Pt", "Pt", "Pt", "Pt", "Pt", "Pt", "Si", "Si", "Si", "Si", "Pt", "Pt", "Pt", "Pt", "Pt", "Pt", "Pt", "Pt", "Si", "Si", "Pt", "Pt", "Pt", "Pt", "Pt", "Pt", "Pt", "Pt", "Si", "Si", "Pt", "Pt"], "cartesian_positions_angstrom": [[-0.727, 4.92, -15.383], [-4.703, 4.282, -15.621], [-8.046, 3.579, -15.328], [-2.991, 0.151, -14.94], [-0.272, 2.168, -14.935], [-7.768, 0.394, -14.886], [-2.83, 2.428, -14.056], [-5.324, 1.166, -13.916], [-6.334, 3.901, -13.625], [-3.016, 4.887, -12.748], [-9.381, 5.228, -12.67], [-8.387, 2.351, -12.69], [-4.549, 2.938, -12.525], [-1.173, 3.164, -12.473], [-6.99, 0.286, -12.438], [-4.729, 2.774, -10.769], [-6.461, 0.06, -10.742], [-1.523, 2.776, -10.742], [-3.186, 5.502, -10.649], [-7.958, 2.745, -10.614], [-0.025, 5.481, -10.572], [-3.119, 1.817, -10.122], [-4.803, 4.661, -10.11], [-9.533, 1.8, -10.033], [-6.362, 1.887, -10.047], [-8.017, 4.564, -10.011], [-1.617, 4.61, -9.99], [-3.174, 1.847, -8.152], [-4.805, 4.604, -8.147], [-6.352, 1.841, -8.107], [-0.002, 1.83, -8.073], [-7.963, 4.594, -8.066], [-1.601, 4.586, -8.052], [-3.203, 0.004, -7.481], [-4.762, 2.768, -7.478], [-7.964, 2.749, -7.45], [-0.001, 5.512, -7.438], [-6.374, -0.002, -7.453], [-1.593, 2.746, -7.441], [-6.373, 0.0, -5.507], [-7.965, 2.755, -5.504], [-3.196, 0.002, -5.525], [-4.776, 2.764, -5.525], [0.0, -0.006, -5.494], [-1.596, 2.754, -5.497], [-7.968, 4.599, -4.864], [0.002, 1.837, -4.862], [-4.78, 4.602, -4.867], [-6.369, 1.842, -4.867], [-1.601, 4.601, -4.869], [-3.191, 1.838, -4.865], [-7.971, 4.602, -2.917], [0.0, 1.841, -2.917], [-4.783, 4.602, -2.917], [-6.377, 1.841, -2.917], [-1.594, 4.602, -2.917], [-3.188, 1.841, -2.917], [-6.377, 0.0, -2.277], [-7.971, 2.761, -2.277], [-3.188, 0.0, -2.277], [-4.783, 2.761, -2.277], [0.0, 0.0, -2.277], [-1.594, 2.761, -2.277], [-6.377, 0.0, -0.32], [-7.971, 2.761, -0.32], [-3.188, 0.0, -0.32], [-4.783, 2.761, -0.32], [0.0, 0.0, -0.32], [-1.594, 2.761, -0.32], [-7.971, 4.602, 0.32], [0.0, 1.841, 0.32], [-4.783, 4.602, 0.32], [-6.377, 1.841, 0.32], [-1.594, 4.602, 0.32], [-3.188, 1.841, 0.32], [-7.971, 4.602, 2.277], [0.0, 1.841, 2.277], [-4.783, 4.602, 2.277], [-6.377, 1.841, 2.277], [-1.594, 4.602, 2.277], [-3.188, 1.841, 2.277], [-6.377, 0.0, 2.917], [-7.971, 2.761, 2.917], [-3.188, 0.0, 2.917], [-4.783, 2.761, 2.917], [0.0, 0.0, 2.917], [-1.594, 2.761, 2.917], [-6.378, 0.002, 4.864], [-7.974, 2.76, 4.87], [-3.192, 0.005, 4.873], [-4.785, 2.766, 4.871], [-0.005, -0.0, 4.868], [-1.598, 2.762, 4.864], [-7.971, 4.605, 5.5], [-0.008, 1.842, 5.506], [-4.787, 4.608, 5.513], [-6.377, 1.839, 5.508], [-1.599, 4.599, 5.508], [-3.19, 1.849, 5.512], [-7.971, 4.606, 7.446], [-6.376, 1.835, 7.46], [-1.604, 4.594, 7.46], [-0.016, 1.84, 7.455], [-3.193, 1.86, 7.467], [-4.791, 4.616, 7.468], [-0.006, 5.514, 8.081], [-7.978, 2.76, 8.071], [-3.187, 0.018, 8.087], [-4.793, 2.775, 8.101], [-6.391, 5.522, 8.122], [-1.597, 2.761, 8.134], [-0.009, 5.493, 10.017], [-7.977, 2.749, 9.997], [-3.167, 0.044, 10.033], [-4.81, 2.8, 10.058], [-6.403, 5.514, 10.096], [-1.59, 2.753, 10.113], [-9.536, 1.808, 10.7], [-4.753, 4.646, 10.707], [-8.014, 4.563, 10.724], [-6.398, 1.856, 10.725], [-1.594, 4.617, 10.743], [-3.235, 1.884, 10.766], [-4.271, 0.27, 12.926], [-9.045, 1.162, 13.051], [-8.37, 3.912, 13.163], [-3.555, 3.0, 13.13], [-6.466, 2.014, 13.233], [-1.685, 4.912, 13.254], [-6.488, 5.201, 13.532], [-1.659, 1.748, 13.586], [-4.954, 2.25, 15.119], [-0.257, 4.666, 15.178], [-4.949, 4.584, 15.272], [-0.189, 2.345, 15.468], [-2.908, 1.162, 15.574], [-7.776, 0.245, 15.532], [-7.144, 3.065, 15.948], [-2.404, 3.864, 16.082], [-0.667, 0.253, 17.312], [-5.375, 1.061, 17.162], [-3.214, 5.314, 17.774], [-8.014, 1.656, 17.643], [-5.06, 3.785, 17.869], [-0.249, 3.108, 18.129], [-7.65, 4.853, 18.13], [-2.828, 2.096, 18.274], [-1.805, 4.771, 19.74], [-6.578, 2.042, 19.524], [-4.36, 0.339, 19.889], [-9.139, 0.968, 19.923], [-6.203, 4.338, 19.983], [-1.484, 2.414, 20.25], [-8.525, 3.826, 20.63], [-4.153, 3.124, 20.549]]}}, {"contact_face": "(110)", "contact_strains_percent": [1.2, -0.3], "area_angstrom2": 52.8, "formula": "Ga54N54Pt35Si12", "electron_barrier_eV": 1.62, "hole_barrier_eV": 1.53, "interface_energy_J_per_m2": 1.25, "rough_electron_barrier_at_the_opposite_face_eV": 1.33, "k_mesh": [6, 4, 1], "largest_force_eV_per_angstrom": 0.054, "relaxation_settled": true, "thickest_mixed_layer_angstrom": 0.0, "contact_atoms": 47, "contact_atoms_over_3.6_angstrom_from_the_semiconductors": 32, "structure_from_the_learned_potential": {"lattice_angstrom": [[0.0, 5.523, 0.0], [-9.565, 0.0, 0.0], [2.652, -2.118, 37.273]], "species": ["Si", "Pt", "Pt", "Pt", "Pt", "Pt", "Pt", "Si", "Pt", "Pt", "Pt", "Pt", "Pt", "Si", "Si", "N", "N", "N", "N", "N", "N", "Ga", "Ga", "Ga", "Ga", "Ga", "Ga", "N", "N", "N", "N", "N", "N", "Ga", "Ga", "Ga", "Ga", "Ga", "Ga", "N", "N", "N", "N", "N", "N", "Ga", "Ga", "Ga", "Ga", "Ga", "Ga", "N", "N", "N", "N", "N", "N", "Ga", "Ga", "Ga", "Ga", "Ga", "Ga", "N", "N", "N", "N", "N", "N", "Ga", "Ga", "Ga", "Ga", "Ga", "Ga", "N", "N", "N", "N", "N", "N", "Ga", "Ga", "Ga", "Ga", "Ga", "Ga", "N", "N", "N", "N", "N", "N", "Ga", "Ga", "Ga", "Ga", "Ga", "Ga", "N", "N", "N", "N", "N", "N", "Ga", "Ga", "Ga", "Ga", "Ga", "Ga", "N", "N", "N", "N", "N", "N", "Ga", "Ga", "Ga", "Ga", "Ga", "Ga", "Pt", "Pt", "Si", "Pt", "Pt", "Pt", "Pt", "Si", "Si", "Pt", "Pt", "Pt", "Pt", "Pt", "Si", "Pt", "Pt", "Si", "Pt", "Pt", "Pt", "Pt", "Si", "Pt", "Pt", "Si", "Pt", "Pt", "Pt", "Pt", "Si", "Pt"], "cartesian_positions_angstrom": [[-1.317, 5.096, -15.576], [-8.844, 3.385, -15.389], [-3.485, 3.941, -15.074], [-6.306, 4.372, -14.946], [-4.424, 1.119, -14.994], [-1.736, 1.786, -14.793], [-8.766, 0.679, -14.551], [-6.489, 2.066, -14.297], [-1.106, 4.179, -13.445], [-3.207, 0.237, -12.742], [-8.131, 2.875, -12.742], [-4.626, 3.085, -12.746], [-6.558, 0.221, -12.683], [-2.361, 2.42, -12.497], [-8.825, 5.198, -12.424], [-1.689, 2.679, -10.82], [-9.448, 5.491, -10.777], [-3.153, 0.009, -10.642], [-4.789, 2.795, -10.638], [-7.998, 2.798, -10.623], [-6.355, 0.042, -10.578], [-1.566, 4.573, -10.176], [-0.013, 1.83, -10.144], [-4.759, 4.623, -10.068], [-6.385, 1.882, -10.066], [-3.265, 1.812, -9.963], [-7.882, 4.59, -9.928], [-1.57, 4.585, -8.184], [-0.019, 1.829, -8.165], [-4.772, 4.612, -8.088], [-6.379, 1.858, -8.085], [-3.194, 1.842, -8.049], [-7.962, 4.606, -8.024], [-3.168, 5.503, -7.469], [-1.584, 2.765, -7.473], [-0.012, 0.002, -7.47], [-7.984, 2.743, -7.455], [-6.351, 0.022, -7.438], [-4.796, 2.78, -7.438], [-6.37, 0.003, -5.492], [-7.98, 2.756, -5.506], [-3.175, -0.005, -5.515], [-4.784, 2.764, -5.492], [-0.007, 0.004, -5.519], [-1.588, 2.765, -5.522], [-7.972, 4.604, -4.874], [-0.003, 1.84, -4.864], [-4.774, 4.606, -4.862], [-6.379, 1.844, -4.861], [-1.59, 4.6, -4.864], [-3.184, 1.84, -4.874], [-7.971, 4.602, -2.917], [0.0, 1.841, -2.917], [-4.783, 4.602, -2.917], [-6.377, 1.841, -2.917], [-1.594, 4.602, -2.917], [-3.188, 1.841, -2.917], [-6.377, 0.0, -2.277], [-7.971, 2.761, -2.277], [-3.188, 0.0, -2.277], [-4.783, 2.761, -2.277], [0.0, 0.0, -2.277], [-1.594, 2.761, -2.277], [-6.377, 0.0, -0.32], [-7.971, 2.761, -0.32], [-3.188, 0.0, -0.32], [-4.783, 2.761, -0.32], [0.0, 0.0, -0.32], [-1.594, 2.761, -0.32], [-7.971, 4.602, 0.32], [0.0, 1.841, 0.32], [-4.783, 4.602, 0.32], [-6.377, 1.841, 0.32], [-1.594, 4.602, 0.32], [-3.188, 1.841, 0.32], [-7.971, 4.602, 2.277], [0.0, 1.841, 2.277], [-4.783, 4.602, 2.277], [-6.377, 1.841, 2.277], [-1.594, 4.602, 2.277], [-3.188, 1.841, 2.277], [-6.377, 0.0, 2.917], [-7.971, 2.761, 2.917], [-3.188, 0.0, 2.917], [-4.783, 2.761, 2.917], [0.0, 0.0, 2.917], [-1.594, 2.761, 2.917], [-6.377, 0.0, 4.867], [-7.971, 2.761, 4.874], [-3.192, -0.001, 4.873], [-4.784, 2.762, 4.872], [-0.002, -0.001, 4.871], [-1.597, 2.76, 4.868], [-7.968, 4.606, 5.506], [-0.004, 1.842, 5.506], [-4.788, 4.603, 5.513], [-6.375, 1.836, 5.511], [-1.597, 4.6, 5.506], [-3.19, 1.842, 5.509], [-7.967, 4.61, 7.458], [-1.599, 4.597, 7.46], [-3.19, 1.842, 7.464], [-0.008, 1.842, 7.46], [-6.375, 1.831, 7.465], [-4.795, 4.604, 7.469], [-7.968, 2.766, 8.074], [-9.568, 5.518, 8.085], [-3.196, 5.521, 8.092], [-1.6, 2.762, 8.108], [-4.786, 2.763, 8.103], [-6.382, 0.0, 8.139], [-7.966, 2.769, 10.007], [-0.006, 5.514, 10.033], [-3.198, 5.518, 10.033], [-4.784, 2.763, 10.048], [-1.601, 2.76, 10.079], [-6.389, 5.522, 10.119], [-9.54, 1.836, 10.658], [-1.606, 4.623, 10.712], [-3.209, 1.822, 10.717], [-6.387, 1.869, 10.735], [-8.0, 4.579, 10.739], [-4.769, 4.594, 10.755], [-9.005, 1.596, 13.061], [-6.34, 2.355, 13.17], [-1.501, 2.728, 13.269], [-1.497, 5.05, 13.189], [-3.594, 1.659, 13.184], [-8.391, 4.302, 13.216], [-4.399, 4.383, 13.222], [-6.411, 0.031, 13.5], [-3.04, 0.067, 15.089], [-1.038, 1.463, 15.291], [-7.915, 0.536, 15.413], [-5.138, 1.111, 15.548], [-6.115, 3.871, 15.585], [-3.211, 3.299, 15.564], [-8.221, 2.82, 15.895], [-0.551, 4.272, 15.846], [-2.818, 1.095, 17.333], [-4.708, 2.761, 17.407], [-6.868, 1.706, 17.76], [-0.162, 2.249, 17.79], [-5.044, 5.047, 17.92], [-7.908, 4.516, 17.783], [-0.531, 5.46, 18.021], [-2.466, 3.888, 18.254], [-4.407, 1.763, 19.582], [-6.395, 0.151, 19.783], [-8.538, 1.143, 20.066], [-1.875, 0.589, 19.939], [-6.648, 3.349, 19.984], [-0.088, 3.936, 20.01], [-2.276, 2.918, 20.463], [-4.167, 4.606, 20.696]]}, "structure_relaxed_in_r2scan": {"lattice_angstrom": [[0.0, 5.523, 0.0], [-9.565, 0.0, 0.0], [2.747, -2.188, 37.286]], "species": ["Si", "Pt", "Pt", "Pt", "Pt", "Pt", "Pt", "Si", "Pt", "Pt", "Pt", "Pt", "Pt", "Si", "Si", "N", "N", "N", "N", "N", "N", "Ga", "Ga", "Ga", "Ga", "Ga", "Ga", "N", "N", "N", "N", "N", "N", "Ga", "Ga", "Ga", "Ga", "Ga", "Ga", "N", "N", "N", "N", "N", "N", "Ga", "Ga", "Ga", "Ga", "Ga", "Ga", "N", "N", "N", "N", "N", "N", "Ga", "Ga", "Ga", "Ga", "Ga", "Ga", "N", "N", "N", "N", "N", "N", "Ga", "Ga", "Ga", "Ga", "Ga", "Ga", "N", "N", "N", "N", "N", "N", "Ga", "Ga", "Ga", "Ga", "Ga", "Ga", "N", "N", "N", "N", "N", "N", "Ga", "Ga", "Ga", "Ga", "Ga", "Ga", "N", "N", "N", "N", "N", "N", "Ga", "Ga", "Ga", "Ga", "Ga", "Ga", "N", "N", "N", "N", "N", "N", "Ga", "Ga", "Ga", "Ga", "Ga", "Ga", "Pt", "Pt", "Si", "Pt", "Pt", "Pt", "Pt", "Si", "Si", "Pt", "Pt", "Pt", "Pt", "Pt", "Si", "Pt", "Pt", "Si", "Pt", "Pt", "Pt", "Pt", "Si", "Pt", "Pt", "Si", "Pt", "Pt", "Pt", "Pt", "Si", "Pt"], "cartesian_positions_angstrom": [[-1.347, 5.117, -15.572], [-8.737, 3.299, -15.452], [-3.477, 4.01, -15.103], [-6.308, 4.453, -14.852], [-4.525, 1.191, -14.95], [-1.784, 1.801, -14.82], [-8.781, 0.588, -14.59], [-6.651, 2.139, -14.421], [-1.007, 4.116, -13.509], [-3.138, 0.209, -12.768], [-8.178, 2.888, -12.704], [-4.549, 3.125, -12.756], [-6.622, 0.462, -12.648], [-2.317, 2.424, -12.494], [-8.811, 5.206, -12.408], [-1.693, 2.659, -10.797], [-9.45, 5.483, -10.766], [-3.151, 0.002, -10.669], [-4.786, 2.781, -10.657], [-8.003, 2.789, -10.602], [-6.355, 0.022, -10.567], [-1.571, 4.562, -10.18], [-0.016, 1.82, -10.126], [-4.758, 4.611, -10.089], [-6.382, 1.87, -10.066], [-3.27, 1.799, -9.971], [-7.878, 4.581, -9.923], [-1.571, 4.579, -8.185], [-0.02, 1.822, -8.152], [-4.768, 4.605, -8.095], [-6.378, 1.856, -8.082], [-3.196, 1.834, -8.053], [-7.964, 4.602, -8.017], [-3.168, 5.496, -7.473], [-1.589, 2.758, -7.476], [-0.014, -0.006, -7.468], [-7.985, 2.739, -7.455], [-6.349, 0.015, -7.446], [-4.794, 2.775, -7.442], [-6.37, 0.0, -5.495], [-7.98, 2.751, -5.504], [-3.175, -0.008, -5.516], [-4.782, 2.761, -5.493], [-0.007, -0.001, -5.515], [-1.59, 2.762, -5.521], [-7.971, 4.6, -4.876], [-0.005, 1.837, -4.866], [-4.775, 4.603, -4.866], [-6.378, 1.841, -4.864], [-1.591, 4.597, -4.865], [-3.185, 1.837, -4.876], [-7.971, 4.602, -2.917], [0.0, 1.841, -2.917], [-4.783, 4.602, -2.917], [-6.377, 1.841, -2.917], [-1.594, 4.602, -2.917], [-3.188, 1.841, -2.917], [-6.377, 0.0, -2.277], [-7.971, 2.761, -2.277], [-3.188, 0.0, -2.277], [-4.783, 2.761, -2.277], [0.0, 0.0, -2.277], [-1.594, 2.761, -2.277], [-6.377, 0.0, -0.32], [-7.971, 2.761, -0.32], [-3.188, 0.0, -0.32], [-4.783, 2.761, -0.32], [0.0, 0.0, -0.32], [-1.594, 2.761, -0.32], [-7.971, 4.602, 0.32], [0.0, 1.841, 0.32], [-4.783, 4.602, 0.32], [-6.377, 1.841, 0.32], [-1.594, 4.602, 0.32], [-3.188, 1.841, 0.32], [-7.971, 4.602, 2.277], [0.0, 1.841, 2.277], [-4.783, 4.602, 2.277], [-6.377, 1.841, 2.277], [-1.594, 4.602, 2.277], [-3.188, 1.841, 2.277], [-6.377, 0.0, 2.917], [-7.971, 2.761, 2.917], [-3.188, 0.0, 2.917], [-4.783, 2.761, 2.917], [0.0, 0.0, 2.917], [-1.594, 2.761, 2.917], [-6.373, 0.004, 4.863], [-7.968, 2.764, 4.871], [-3.19, 0.004, 4.87], [-4.781, 2.766, 4.871], [-0.0, 0.002, 4.869], [-1.596, 2.764, 4.865], [-7.963, 4.611, 5.502], [-0.003, 1.848, 5.502], [-4.785, 4.608, 5.514], [-6.371, 1.84, 5.51], [-1.597, 4.604, 5.506], [-3.187, 1.845, 5.512], [-7.956, 4.62, 7.45], [-1.599, 4.604, 7.457], [-3.185, 1.848, 7.465], [-0.005, 1.853, 7.451], [-6.367, 1.838, 7.461], [-4.789, 4.613, 7.466], [-7.963, 2.773, 8.063], [-9.563, 5.526, 8.068], [-3.193, 5.527, 8.105], [-1.596, 2.769, 8.113], [-4.78, 2.773, 8.103], [-6.371, 0.008, 8.14], [-7.96, 2.783, 9.993], [0.005, 5.526, 10.009], [-3.194, 5.525, 10.051], [-4.775, 2.78, 10.046], [-1.589, 2.771, 10.084], [-6.375, 5.535, 10.124], [-9.529, 1.842, 10.65], [-1.59, 4.638, 10.716], [-3.201, 1.838, 10.728], [-6.379, 1.886, 10.724], [-7.992, 4.597, 10.709], [-4.764, 4.6, 10.792], [-9.012, 1.55, 13.056], [-6.356, 2.403, 13.15], [-1.443, 2.758, 13.304], [-1.487, 5.077, 13.188], [-3.543, 1.71, 13.198], [-8.391, 4.286, 13.168], [-4.472, 4.424, 13.307], [-6.494, 0.082, 13.572], [-3.032, 0.05, 15.117], [-1.058, 1.472, 15.31], [-7.999, 0.463, 15.464], [-5.149, 1.081, 15.46], [-6.202, 3.828, 15.644], [-3.267, 3.274, 15.596], [-8.305, 2.78, 15.97], [-0.627, 4.258, 15.914], [-2.795, 1.105, 17.35], [-4.721, 2.745, 17.428], [-6.856, 1.698, 17.697], [-0.216, 2.239, 17.848], [-5.028, 5.065, 17.881], [-7.918, 4.495, 17.886], [-0.55, 5.425, 18.071], [-2.492, 3.892, 18.317], [-4.34, 1.732, 19.578], [-6.384, 0.059, 19.737], [-8.494, 1.078, 20.028], [-1.858, 0.557, 19.99], [-6.621, 3.224, 19.988], [-0.073, 3.899, 20.085], [-2.247, 2.881, 20.516], [-4.157, 4.529, 20.629]]}}], "notes_on_the_results": {"notes": ["the search could add or remove atoms at the chemical potentials given, as if from a reservoir, and the interface energy includes what that gained; had the two crystals been their only source, with pure elements left over, the same cells would give 1.34 J/m², or less if those elements reacted in turn"]}, "run_times": ["structure search with the learned potential PET-MAD, 2 runs (155 atoms): 588 to 822 s each on 16 vCPUs (AMD EPYC).", "r²SCAN relaxation in our DFT code, 2 runs (155 atoms): 203 to 219 s each on 16 vCPUs (AMD EPYC, Intel Xeon).", "r²SCAN single point in our DFT code (155 atoms): 916 s on 16 vCPUs (AMD EPYC).", "r²SCAN single point in our DFT code (155 atoms): 358 s on 16 vCPUs (AMD EPYC)."]}